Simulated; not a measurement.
{"formula": "YbIrGe3", "space_group": "I4mm", "property": "Bader charges", "method": {"name": "r²SCAN, with Bader's analysis of the density", "program": "our DFT code", "known_error": "In our tests on over 100 crystals, our DFT code's and VASP's mean charges of an element differed by 0.01 e in the median, and by about 0.3 e at most, in perchlorates, where our DFT code's match a calculation with all the electrons."}, "notes": ["Sites are numbered by element in the order of the structure's list, and are given only where an element's atoms differ by 0.05 e or more.", "A Bader charge is not an oxidation state: in a salt it's usually smaller, and in an alloy it also counts how the atoms share the space.", "Our own script averages the atoms' charges, and gives any maximum of the density on a bond between two like atoms of a non-metal or metalloid to those atoms.", "Electrons between the atoms, as in an electride, count as an atom's unless the density has a maximum there.", "The values leave out spin–orbit coupling.", "The remaining notes are on the crystal's structure and ground state.", "r²SCAN binds trivalent Yb too weakly, by about 0.6 eV for each Yb atom beyond its usual error, and divalent YbCl₂ by 0.4, in our tests against measurement. It also puts Yb's filled 4f levels too high, which narrows the gap of a compound of divalent Yb or closes it."], "caution": "The crystal's structure or ground state is in some doubt; see the notes after the results.", "structure": {"cell": {"a": 4.373, "c": 9.983}, "sites": [["Yb", "2a", 0, 0, 0], ["Ir", "2a", 0, 0, 0.3475], ["Ge", "2a", 0, 0, 0.5835], ["Ge", "4b", 0, 0.5, 0.2404]], "relaxed_in": "r²SCAN", "starting_structure": "a calculated one from the Open Quantum Materials Database"}, "values": {"mean_charges_e": {"Yb": 1.5, "Ir": -1.3, "Ge": -0.07}, "charges_of_unlike_sites_e": {"Ge1": -0.3, "Ge2": 0.05}, "mean_basin_volumes_Å3": {"Yb": 16.7, "Ir": 23.8, "Ge": 18.3}}, "ground_state": {"method": "r²SCAN", "program": "our DFT code", "energy_above_hull_meV_per_atom": 24, "magnetic_order": "none"}, "notes_on_the_results": {"notes": ["The remaining notes are on the crystal's structure and ground state.", "Spin–orbit coupling takes the ground state's density of states at the Fermi level from 0.44 to 0.78 per eV per atom. So large a change may come from a sharp peak, and is then unreliable."]}, "run_times": {"this_property": ["Our DFT code, r²SCAN single point with Bader charges (5 atoms, 972 k-points): 41 s on 4 vCPUs (Intel Xeon)."]}}